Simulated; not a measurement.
{"material": "amorphous Ge₂₂In₉Te₆₉", "family": "selector and phase-change alloys", "design": {"base": "Te", "second": "Ge", "second_percent": 22, "third": "In", "third_percent": 9, "fourth": null, "fourth_percent": 0}, "nominal_atomic_percent": {"Ge": 22.0, "In": 9.0, "Te": 69.0}, "method": "One cell of this glass, which learned potentials quenched from the melt and DFT then relaxed. One cell's values scatter about the glass's. The melts were cooled under a load, which was chosen to bring six trial glasses near their measured densities. So fast a quench leaves more disorder than a real glass has, and the composition may really crystallise or unmix. VASP then calculated the cells in r²SCAN+rVV10 at one k-point, without spin. A cell counts as relaxed if no force is over 0.15 eV/Å. A learned potential proposes how the ions follow a strain or a field, and directions in which it slides are pinned. That can leave one cell's modulus a fifth too high. The moduli are Voigt's averages, an upper bound. Neighbours are counted within 0.4 Å of the sum of their covalent radii but not across four-membered rings, and their means are over the atoms. The mean bond length averages each kind of bond's median. The formation energy is from the elements' crystals and molecules, whose runs had their own cutoff and k-meshes, with no correction. The electrons' responses are plain r²SCAN's. The spectrum is of independent electrons on a finer mesh, with the empty bands raised by HSE06's shift. Tauc's line is fitted where α is 100,000 to 400,000 per cm. The index is at 1550 nm, from that spectrum alone. The index leaves out the defects' absorption, below the Tauc gap or under 0.25 eV in r²SCAN. A nearly gapless cell's index can be a fifth from the others'.", "check_against_measurements": {"summary": "Against measurements on chalcogenide films and glasses, this method's mean error, and its root-mean-square error in a change, were: density 3% low and 4% (32 cases, and 1 with no value); Young's modulus 14% low and 20% (32 cases); index 7% high and 11% (18 cases); dielectric constant κ 4% high and 24% (8 cases, and 2 with no value); Tauc gap 22% low and 29% (27 cases). Over amorphous materials of all sorts, they were 1% high and 2% for 50 bond lengths, and 1% high and 13% for 53 coordination numbers. Between like materials the Tauc gap did no better than predicting no change. There were too few cases to judge dielectric constant κ. No formation energy or thermal conductivity was compared.", "properties": {"density": {"bar": "met", "least_change_taken_as_resolved": "10%"}, "Young's modulus": {"bar": "missed, with an error in a change of 20%, against a bar of 13% and 44% for predicting no change", "least_change_taken_as_resolved": "22%"}, "refractive index": {"bar": "missed, with an error in a change of 11%, against a bar of 3.5% and 22% for predicting no change", "least_change_taken_as_resolved": "13%"}, "mean bond length": {"bar": "missed, with an error in a change of 2.7% among films, against a bar of 2% and 22% for predicting no change", "least_change_taken_as_resolved": "4%"}, "mean coordination number": {"bar": "missed, with an error in a change of 13% (15% among films), against a bar of 10% and 69% for predicting no change", "least_change_taken_as_resolved": "17%"}}, "failed": {"Tauc gap, between like materials": "an error in a change of 29%, against a bar of 9% and 24% for predicting no change"}}, "atoms_in_the_cell": {"Ge": 22, "In": 10, "Te": 70}, "density_g_per_cm3": 5.608, "youngs_modulus_gpa": 22.291, "mean_coordination": 2.824, "mean_bond_length_angstrom": 2.777, "formation_energy_ev_per_atom": -0.023, "static_dielectric_constant": 30.196, "refractive_index": 4.52, "tauc_gap_ev": 0.608, "bulk_modulus_gpa": 19.359, "shear_modulus_gpa": 8.52, "electronic_dielectric_constant": 16.347, "hse06_gap_between_levels_at_gamma_ev": 0.753, "failures": [], "structure_from_the_learned_potential": {"cubic_cell_side_angstrom": 14.93, "positions_angstrom": {"Ge": [[1.69, 12.17, 7.434], [10.768, 11.691, 10.508], [12.341, 5.79, 12.653], [10.497, 9.239, 2.823], [0.899, 3.603, 7.052], [1.762, 14.868, 0.573], [11.7, 4.857, 8.32], [5.705, 12.907, 2.378], [12.141, 14.479, 13.69], [4.602, 12.452, 13.766], [9.115, 11.578, 13.997], [3.692, 2.529, 1.984], [12.849, 1.982, 6.526], [6.928, 8.363, 2.333], [2.919, 14.853, 5.006], [4.891, 5.953, 13.202], [8.728, 7.162, 10.229], [4.653, 11.055, 5.376], [3.388, 9.944, 1.741], [3.844, 6.358, 1.914], [5.41, 8.599, 10.827], [9.423, 1.356, 9.162]], "In": [[10.657, 13.508, 2.284], [4.046, 1.995, 12.747], [10.434, 2.966, 0.07], [7.513, 14.323, 5.323], [0.64, 7.028, 13.899], [2.86, 0.729, 9.109], [7.829, 4.207, 3.158], [13.081, 8.66, 10.317], [4.369, 4.719, 9.283], [11.729, 7.89, 14.242]], "Te": [[4.355, 14.795, 0.311], [14.273, 3.526, 4.894], [11.572, 11.387, 3.841], [8.714, 8.134, 4.38], [2.408, 3.189, 10.598], [1.25, 6.171, 7.43], [7.046, 4.056, 9.636], [6.581, 3.276, 5.461], [8.397, 13.409, 0.694], [7.37, 14.882, 8.041], [0.022, 11.83, 5.455], [13.51, 11.349, 9.929], [1.677, 10.505, 10.979], [11.644, 11.937, 13.47], [3.339, 7.843, 14.425], [12.466, 7.49, 2.392], [11.428, 14.464, 9.178], [13.199, 3.542, 13.578], [10.273, 4.903, 11.348], [14.156, 2.499, 8.747], [7.123, 11.813, 8.558], [9.685, 10.867, 7.935], [4.025, 6.253, 7.002], [10.497, 8.906, 11.442], [4.611, 8.26, 3.725], [13.172, 14.743, 5.241], [0.595, 14.03, 8.854], [11.893, 3.232, 2.504], [4.456, 10.981, 11.222], [14.232, 14.307, 12.125], [1.362, 1.379, 2.675], [2.855, 3.764, 14.625], [10.382, 5.303, 3.602], [5.772, 10.67, 0.613], [4.479, 14.507, 11.22], [9.983, 6.907, 7.625], [14.08, 9.402, 13.931], [7.277, 5.559, 7.003], [1.328, 6.189, 3.089], [0.849, 1.298, 13.441], [3.394, 4.43, 3.943], [0.623, 9.14, 4.944], [3.175, 2.28, 6.754], [10.26, 1.105, 12.765], [5.318, 0.666, 4.0], [14.66, 4.949, 0.72], [2.071, 9.742, 8.323], [2.192, 11.303, 14.161], [12.414, 8.531, 7.539], [14.461, 6.331, 11.136], [14.733, 9.236, 2.199], [6.77, 2.824, 12.389], [9.598, 0.745, 3.887], [3.225, 12.247, 3.38], [13.158, 5.976, 6.267], [6.684, 8.827, 8.587], [0.357, 12.716, 0.756], [10.399, 2.879, 6.907], [8.112, 1.782, 1.696], [6.724, 5.85, 1.164], [12.804, 0.081, 1.235], [3.467, 6.866, 10.954], [9.386, 9.183, 0.372], [7.808, 11.704, 11.708], [7.314, 0.009, 11.914], [7.192, 11.668, 4.483], [11.126, 13.094, 6.748], [9.125, 5.319, 13.982], [6.973, 7.784, 12.702], [4.085, 13.21, 7.092]]}}, "structure_relaxed_by_dft": {"cubic_cell_side_angstrom": 15.122, "positions_angstrom": {"Ge": [[1.885, 12.44, 7.663], [11.114, 12.41, 10.487], [12.658, 5.742, 12.706], [10.575, 9.381, 2.996], [0.961, 3.703, 6.951], [1.724, 14.87, 0.313], [11.833, 4.922, 8.48], [5.729, 13.036, 2.458], [12.185, 14.497, 13.846], [4.163, 11.964, 14.328], [9.193, 11.609, 14.344], [3.775, 2.513, 1.572], [13.086, 2.125, 6.463], [7.025, 8.547, 2.584], [2.915, 15.035, 4.985], [4.905, 5.951, 13.362], [8.839, 7.184, 10.457], [4.748, 11.254, 5.51], [3.398, 9.964, 2.008], [4.202, 6.484, 2.114], [5.568, 8.855, 11.27], [9.705, 1.416, 9.157]], "In": [[10.765, 13.767, 2.275], [4.24, 2.302, 12.487], [10.941, 2.91, 15.093], [7.491, 14.581, 5.314], [0.491, 6.995, 14.158], [3.052, 0.944, 9.003], [7.95, 4.181, 3.125], [13.171, 8.861, 10.458], [4.53, 5.078, 9.45], [11.529, 7.775, 14.118]], "Te": [[4.336, 14.484, 15.122], [14.537, 3.571, 4.805], [11.774, 11.609, 3.765], [8.794, 8.308, 4.612], [2.47, 3.398, 10.456], [1.412, 6.264, 7.408], [7.182, 4.174, 9.608], [6.723, 3.253, 5.435], [8.429, 13.494, 0.779], [7.572, 15.099, 8.094], [0.149, 12.115, 5.739], [13.574, 11.523, 9.71], [1.811, 10.869, 11.274], [11.748, 11.939, 13.956], [3.313, 7.579, 14.945], [12.473, 7.589, 2.945], [11.809, 14.773, 8.981], [13.525, 3.471, 13.627], [10.481, 4.873, 11.44], [14.391, 2.622, 8.698], [7.35, 12.093, 8.68], [9.957, 11.229, 8.269], [4.15, 6.205, 6.98], [10.592, 9.02, 11.644], [4.585, 8.364, 3.959], [13.331, 15.048, 5.181], [0.791, 14.364, 8.981], [11.964, 3.357, 2.626], [4.619, 11.368, 11.676], [14.235, 14.203, 12.268], [1.51, 1.231, 2.437], [2.685, 3.541, 14.425], [10.442, 5.409, 3.744], [5.807, 10.591, 0.741], [4.589, 14.909, 11.189], [10.048, 6.993, 7.89], [13.979, 9.246, 14.664], [7.478, 5.506, 6.975], [0.974, 6.675, 2.885], [0.773, 1.044, 13.35], [3.123, 4.489, 3.351], [0.567, 9.372, 5.463], [3.245, 2.354, 6.507], [10.369, 0.999, 12.86], [5.314, 0.567, 3.848], [14.717, 5.037, 0.821], [2.286, 10.046, 8.667], [1.715, 11.024, 14.475], [12.597, 8.536, 7.642], [14.757, 6.586, 11.266], [14.773, 9.348, 2.731], [7.018, 2.901, 12.439], [9.651, 0.758, 3.923], [3.245, 12.264, 3.459], [13.34, 6.064, 6.503], [6.827, 9.022, 9.028], [0.184, 12.835, 0.827], [10.606, 2.97, 6.906], [8.369, 1.817, 1.613], [6.715, 6.02, 1.304], [12.858, 0.201, 1.125], [3.542, 7.185, 11.229], [9.411, 9.166, 0.572], [7.854, 11.853, 12.109], [7.404, 0.029, 12.081], [7.259, 11.85, 4.577], [11.356, 13.407, 6.552], [9.507, 5.271, 14.083], [7.007, 7.791, 13.106], [4.26, 13.46, 7.106]]}}, "run_times": ["melt and quench on a learned NEP in LAMMPS, and an anneal on PET-MAD-S 1.6, 6 runs (98 to 102 atoms): 950 to 1,117 s each on 4 vCPUs (AMD EPYC).", "r²SCAN+rVV10 relaxation in VASP, 6 runs (98 to 102 atoms): 732 to 1,749 s each on 16 vCPUs (AMD EPYC, Intel Xeon).", "r²SCAN response to a field in VASP, 4 runs (98 to 102 atoms): 2,904 to 11,103 s each on 16 vCPUs (AMD EPYC).", "r²SCAN+rVV10 force constants in VASP, 3 runs (98 to 102 atoms): 479 to 725 s each on 16 vCPUs (AMD EPYC, Intel Xeon).", "r²SCAN+rVV10 elastic constants in VASP, 6 runs (98 to 102 atoms): 1,163 to 2,009 s each on 16 vCPUs (AMD EPYC, Intel Xeon).", "HSE06 levels in VASP, 4 runs (98 to 102 atoms): 247 to 376 s each on 16 vCPUs (AMD EPYC).", "r²SCAN optical spectrum in VASP, 4 runs (98 to 102 atoms): 453 to 847 s each on 16 vCPUs (AMD EPYC)."]}